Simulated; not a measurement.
{"material": "amorphous SiO₂/largely crystalline HfO₂ with an oxide layer of 75% Ti and 25% Mg", "family": "dipole layers between amorphous silica and largely crystalline hafnia", "design": {"dopant": "Mg", "codopant": "Ti", "share": 75}, "added_cations_1e14_per_cm2": {"Mg": 1.81, "Ti": 5.44}, "method": "Learned potentials made this structure. NEP89 quenched the two films, and PET-MAD relaxed them, and then, with every mass set to 25 u, melted the middle of the stack at 5000 K, held it at 3200 K for 4.5 ps, cooled it to 1400 K in 9 ps and then to 100 K, and relaxed it. r²SCAN at 500 eV (PAW, Γ point, dipole correction) then relaxed it for up to 12 steps, towards 0.12 eV/Å. Atoms tagged 0 stayed where the potentials put them, and those tagged 2 moved as one body. The undoped stacks' and crystalline oxides' values were calculated beforehand in the DFT code, with the same PAW files. A threshold shift is the vacuum step of a blank, which is the same stack with a layer of HfO₂, less this stack's.", "check_against_measurements": "This method missed its check: for six elements, differences between mean shifts were 0.32 V off, where 0.25 was allowed and predicting no change gives 0.44. That supports a large change's direction, and not its size. The other quantities are unchecked. Measured with Ti alone, in other stacks: about +0.25 V for 1 nm of its oxide (Maeng et al., Applied Physics Letters 96, 082905, 2010).", "limits": "There is no silicon channel, gate metal or fixed charge, and the layer was put at the interface by hand. The potentials have no explicit long-range electrostatics. PET-MAD's energies favour large dipoles more than r²SCAN's do, so it probably exaggerates differences between layers. The slab's free faces can set its gap. The melt's height is fixed by an assumed volume for each oxide, which the added thickness mostly repeats.", "note": "This is one small glass. Its step scatters from glass to glass by 0.6 to 1.2 V, depending on the layer, so only the mean of many is a prediction. A state's shares are as the DFT code divides it among the atoms, and another division would give other shares.", "zero_of_the_shifts": "The blank only adds HfO₂ to HfO₂, which should shift nothing, yet its vacuum step lies 0.26 ± 0.05 V from that of the stack with no layer, for an unknown cause. So the zero of these shifts is unsure by about that much, and those from the blank were mostly more negative than the measured ones. This layer's mean shift is negative from the blank and positive from the stack with no layer, so the calculation doesn't show which way it moves a threshold.", "threshold_shift_of_all_cells_V": {"mean": -0.209, "standard_error": 0.064, "cells": 125, "mean_from_the_stack_with_no_layer": 0.057}, "r2SCAN": {"vacuum_step_hafnia_less_silica_eV": -1.329, "slab_gap_eV": 3.183, "highest_filled_state_shares": {"Si": 0.0, "O": 0.95, "Hf": 0.04, "Ti": 0.0, "Mg": 0.0}, "lowest_empty_state_shares": {"Si": 0.0, "O": 0.2, "Hf": 0.03, "Ti": 0.77, "Mg": 0.0}, "threshold_shift_V": -0.466, "largest_force_left_eV_per_angstrom": 0.073, "dopants": {"Mg": {"effective_coordination_number": 4.19, "oxygen_bond_angstrom": 2.059, "share_of_its_oxygens_on_Si": 0.44, "share_of_its_oxygens_on_Hf": 0.67}, "Ti": {"effective_coordination_number": 4.57, "oxygen_bond_angstrom": 1.882, "share_of_its_oxygens_on_Si": 0.17, "share_of_its_oxygens_on_Hf": 0.75}}, "Si_O_Si_bridges": 44, "oxygens_on_one_Si": 8, "O_O_bonds": 0}, "structure_from_the_learned_potentials": {"cell_angstrom": [10.5, 10.5, 29.0], "elements": "Si O O Si O O Si O O O O O O O O O O O Si Si O Si O O O O Si Si O O Si O O Si Si O Si O Si Si O O O O Si Si O O O O O O O Si Si O O O Si Si Si O O Si O O O Si O O O Si O O O O Hf O O O O Hf O O O O Hf O O O O O O Hf O Hf O O Hf O O O O Hf Hf Hf Hf Hf O Hf Hf Hf Hf O Hf Hf Hf O Hf O O O O Hf O Hf O O O O O O O O O O Hf O O Hf O Hf O O Ti O O O O O Ti O O O Ti O Mg O O O Ti Mg Ti Ti O O", "tags": "0010011010001101100100001001101110110010011110000110110111001001011101011112112111121122221212222122122211212111212211221112211122121222112221121111111111111111111111", "positions_angstrom": [[9.808, 4.388, 6.22], [6.827, 3.411, 8.013], [8.186, 6.059, 11.792], [0.954, 9.727, 6.667], [6.502, 7.398, 5.671], [4.72, 6.713, 10.215], [2.953, 4.455, 9.378], [2.878, 5.903, 8.575], [8.614, 7.656, 9.934], [0.759, 0.532, 5.681], [5.803, 4.938, 6.223], [9.678, 7.114, 7.675], [4.823, 6.265, 12.772], [4.767, 10.048, 10.934], [9.866, 4.404, 7.834], [3.286, 8.548, 9.265], [9.392, 1.101, 12.421], [4.779, 7.23, 7.508], [6.358, 0.833, 6.655], [8.562, 0.11, 11.415], [8.28, 4.0, 5.825], [10.03, 7.358, 6.112], [0.396, 3.266, 5.727], [7.738, 0.859, 7.554], [6.612, 4.268, 10.469], [0.888, 8.255, 5.986], [6.811, 3.658, 6.417], [8.891, 7.53, 11.506], [2.166, 9.802, 11.322], [4.859, 0.7, 7.371], [0.035, 4.471, 9.33], [0.844, 5.12, 12.866], [4.834, 1.754, 12.376], [3.263, 0.778, 7.805], [5.851, 3.365, 9.314], [3.293, 4.696, 10.974], [3.914, 7.117, 8.851], [10.159, 9.804, 7.689], [5.582, 0.938, 11.193], [6.037, 6.415, 6.866], [4.265, 3.652, 8.832], [4.443, 0.034, 17.653], [5.741, 1.858, 9.888], [1.507, 3.708, 9.208], [3.88, 6.136, 11.498], [0.844, 1.93, 6.532], [7.196, 6.24, 8.025], [6.655, 10.052, 5.674], [10.175, 5.834, 5.545], [10.417, 7.439, 12.005], [0.562, 5.781, 10.192], [2.39, 1.992, 7.095], [2.466, 6.955, 11.791], [3.312, 9.856, 10.208], [7.415, 8.677, 6.068], [8.522, 9.055, 11.957], [0.94, 9.058, 14.156], [3.124, 0.754, 9.398], [9.21, 0.554, 8.201], [8.287, 7.394, 8.443], [8.994, 2.38, 13.395], [6.299, 2.237, 5.81], [8.869, 8.301, 5.424], [0.969, 6.246, 11.718], [10.222, 1.77, 7.731], [8.175, 3.512, 12.532], [7.044, 0.57, 11.671], [4.385, 1.705, 13.922], [7.6, 8.695, 7.71], [9.012, 0.336, 9.838], [2.43, 9.941, 7.335], [8.051, 4.496, 11.252], [0.15, 2.57, 17.579], [9.893, 8.512, 16.384], [6.182, 2.532, 19.656], [6.223, 8.93, 23.565], [6.332, 3.954, 18.241], [9.657, 5.342, 20.004], [2.725, 8.932, 23.567], [7.976, 2.598, 17.721], [6.276, 5.28, 19.902], [9.844, 9.341, 18.195], [9.627, 7.816, 19.447], [4.47, 6.527, 21.562], [4.246, 6.121, 15.428], [2.716, 2.456, 19.256], [4.468, 2.529, 23.139], [9.721, 6.491, 23.524], [0.972, 9.252, 21.754], [2.722, 3.678, 23.576], [4.135, 8.808, 14.02], [6.219, 1.236, 23.51], [2.982, 0.892, 14.037], [2.722, 10.367, 22.033], [0.964, 1.281, 21.554], [6.224, 10.367, 22.037], [4.468, 1.276, 21.553], [0.627, 5.092, 18.061], [9.723, 10.371, 22.04], [9.723, 8.934, 23.571], [9.458, 4.808, 15.706], [4.473, 9.25, 21.748], [7.972, 1.28, 21.557], [4.473, 7.783, 23.143], [0.911, 1.603, 19.293], [7.941, 1.324, 19.393], [0.969, 2.529, 23.144], [3.964, 4.295, 16.153], [6.216, 3.678, 23.566], [0.865, 6.455, 19.422], [7.957, 6.64, 19.454], [7.84, 5.944, 16.094], [7.974, 7.783, 23.144], [4.608, 5.171, 17.96], [6.22, 5.118, 22.043], [2.72, 5.118, 22.049], [4.546, 6.483, 19.473], [7.473, 7.445, 17.556], [0.972, 7.785, 23.149], [9.72, 1.238, 23.514], [1.399, 8.032, 18.23], [6.932, 6.85, 14.596], [6.16, 0.043, 19.78], [9.722, 5.121, 22.05], [7.975, 6.529, 21.562], [2.482, 9.646, 13.229], [9.668, 2.719, 19.83], [6.284, 7.806, 19.745], [7.972, 4.003, 21.756], [7.976, 9.252, 21.751], [1.009, 0.033, 17.978], [2.722, 6.49, 23.52], [9.714, 0.168, 19.865], [2.718, 1.236, 23.504], [0.971, 4.004, 21.762], [6.225, 6.487, 23.514], [6.166, 9.08, 18.206], [7.968, 10.201, 18.006], [4.467, 4.0, 21.751], [7.97, 2.532, 23.144], [9.719, 3.68, 23.576], [4.43, 1.474, 19.24], [5.598, 8.714, 16.175], [0.968, 6.532, 21.566], [5.168, 7.15, 14.354], [4.952, 2.68, 17.334], [9.267, 4.019, 10.255], [2.678, 9.222, 16.257], [5.365, 0.806, 14.918], [2.852, 10.427, 19.811], [1.032, 8.172, 15.738], [4.107, 8.179, 18.538], [2.71, 5.766, 19.935], [8.075, 2.026, 14.704], [4.4, 9.887, 15.744], [1.046, 6.5, 15.224], [9.436, 2.644, 16.002], [10.34, 2.937, 14.155], [4.61, 3.154, 14.587], [6.508, 4.448, 16.155], [0.655, 4.718, 14.686], [6.404, 2.437, 15.631], [9.722, 3.977, 18.449], [2.688, 9.41, 18.225], [2.094, 4.069, 15.571], [8.134, 5.097, 18.083]]}, "structure_after_r2SCAN": {"cell_angstrom": [10.5, 10.5, 29.0], "elements": "Si O O Si O O Si O O O O O O O O O O O Si Si O Si O O O O Si Si O O Si O O Si Si O Si O Si Si O O O O Si Si O O O O O O O Si Si O O O Si Si Si O O Si O O O Si O O O Si O O O O Hf O O O O Hf O O O O Hf O O O O O O Hf O Hf O O Hf O O O O Hf Hf Hf Hf Hf O Hf Hf Hf Hf O Hf Hf Hf O Hf O O O O Hf O Hf O O O O O O O O O O Hf O O Hf O Hf O O Ti O O O O O Ti O O O Ti O Mg O O O Ti Mg Ti Ti O O", "tags": "0010011010001101100100001001101110110010011110000110110111001001011101011112112111121122221212222122122211212111212211221112211122121222112221121111111111111111111111", "positions_angstrom": [[9.808, 4.388, 6.22], [6.827, 3.411, 8.013], [8.187, 5.969, 11.812], [0.954, 9.727, 6.667], [6.502, 7.398, 5.671], [4.677, 6.738, 10.247], [2.936, 4.447, 9.349], [2.878, 5.903, 8.575], [8.618, 7.564, 9.943], [0.759, 0.532, 5.681], [5.803, 4.938, 6.223], [9.678, 7.114, 7.675], [4.824, 6.049, 12.757], [4.81, 9.912, 10.724], [9.866, 4.404, 7.834], [3.191, 8.505, 9.22], [9.371, 0.986, 12.322], [4.779, 7.23, 7.508], [6.358, 0.833, 6.655], [8.521, -0.006, 11.364], [8.28, 4.0, 5.825], [10.03, 7.358, 6.112], [0.396, 3.266, 5.727], [7.738, 0.859, 7.554], [6.6, 4.242, 10.459], [0.888, 8.255, 5.986], [6.811, 3.658, 6.417], [8.881, 7.436, 11.516], [2.176, 9.758, 11.299], [4.859, 0.7, 7.371], [0.036, 4.442, 9.323], [0.809, 4.947, 12.794], [4.713, 1.428, 12.356], [3.263, 0.778, 7.805], [5.843, 3.338, 9.312], [3.222, 4.699, 10.948], [3.914, 7.117, 8.851], [10.159, 9.804, 7.689], [5.551, 0.805, 11.123], [6.037, 6.415, 6.866], [4.265, 3.652, 8.832], [4.229, -0.42, 17.586], [5.719, 1.84, 9.903], [1.502, 3.683, 9.176], [3.865, 6.088, 11.51], [0.844, 1.93, 6.532], [7.196, 6.24, 8.025], [6.655, 10.052, 5.674], [10.175, 5.834, 5.545], [10.411, 7.337, 12.016], [0.576, 5.754, 10.173], [2.39, 1.992, 7.095], [2.439, 6.926, 11.9], [3.285, 9.815, 10.154], [7.415, 8.677, 6.068], [8.505, 8.958, 11.948], [0.746, 8.833, 14.118], [3.094, 0.742, 9.394], [9.21, 0.554, 8.201], [8.287, 7.394, 8.443], [8.928, 2.217, 13.302], [6.299, 2.237, 5.81], [8.869, 8.301, 5.424], [0.948, 6.13, 11.724], [10.222, 1.77, 7.731], [8.132, 3.392, 12.485], [7.006, 0.447, 11.627], [4.286, 1.256, 13.896], [7.6, 8.695, 7.71], [8.978, 0.257, 9.806], [2.43, 9.941, 7.335], [8.04, 4.424, 11.239], [-0.076, 2.09, 17.548], [9.637, 8.125, 16.32], [5.926, 2.046, 19.632], [5.948, 8.422, 23.511], [6.067, 3.464, 18.218], [9.403, 4.839, 19.956], [2.45, 8.425, 23.513], [7.672, 2.084, 17.643], [6.006, 4.791, 19.857], [9.573, 8.849, 18.168], [9.368, 7.309, 19.398], [4.194, 6.019, 21.508], [4.114, 5.717, 15.369], [2.44, 1.96, 19.263], [4.193, 2.021, 23.085], [9.446, 5.983, 23.47], [0.696, 8.744, 21.7], [2.446, 3.17, 23.522], [3.993, 8.394, 13.992], [5.944, 0.728, 23.456], [2.953, 0.329, 14.051], [2.447, 9.859, 21.979], [0.688, 0.774, 21.5], [5.948, 9.86, 21.983], [4.192, 0.769, 21.499], [0.351, 4.619, 18.002], [9.448, 9.863, 21.986], [9.448, 8.427, 23.517], [9.321, 4.459, 15.646], [4.197, 8.742, 21.694], [7.697, 0.772, 21.503], [4.198, 7.275, 23.089], [0.648, 1.098, 19.255], [7.659, 0.828, 19.335], [0.694, 2.021, 23.09], [3.818, 3.887, 16.082], [5.941, 3.17, 23.512], [0.609, 5.968, 19.363], [7.693, 6.144, 19.418], [7.651, 5.475, 16.082], [7.699, 7.276, 23.09], [4.402, 4.752, 17.889], [5.944, 4.61, 21.988], [2.445, 4.611, 21.995], [4.276, 6.007, 19.422], [7.253, 6.967, 17.521], [0.697, 7.278, 23.094], [9.444, 0.731, 23.46], [1.141, 7.564, 18.186], [6.848, 6.472, 14.61], [5.884, -0.451, 19.724], [9.446, 4.613, 21.996], [7.7, 6.022, 21.507], [2.339, 9.118, 13.119], [9.388, 2.215, 19.778], [6.021, 7.318, 19.688], [7.697, 3.496, 21.702], [7.7, 8.744, 21.697], [0.736, -0.457, 17.93], [2.447, 5.982, 23.466], [9.44, -0.327, 19.816], [2.442, 0.728, 23.45], [0.696, 3.497, 21.708], [5.95, 5.98, 23.46], [5.91, 8.592, 18.152], [7.699, 9.712, 17.967], [4.192, 3.493, 21.697], [7.694, 2.024, 23.089], [9.444, 3.172, 23.522], [4.166, 1.0, 19.192], [5.372, 8.271, 16.1], [0.692, 6.024, 21.512], [5.086, 6.824, 14.428], [4.65, 2.241, 17.344], [9.276, 3.979, 10.252], [2.469, 8.83, 16.214], [5.306, 0.392, 14.889], [2.599, 9.931, 19.747], [0.788, 7.904, 15.674], [3.85, 7.696, 18.464], [2.445, 5.275, 19.869], [8.017, 1.791, 14.588], [4.198, 9.513, 15.666], [0.899, 6.234, 15.165], [9.443, 2.284, 15.869], [10.296, 2.714, 14.049], [4.418, 2.702, 14.572], [6.278, 3.99, 16.117], [0.539, 4.469, 14.619], [6.362, 1.998, 15.618], [9.466, 3.489, 18.421], [2.44, 8.927, 18.158], [1.92, 3.769, 15.526], [7.885, 4.595, 18.05]]}, "run_times": ["melt and quench of 2 cells with the learned potential PET-MAD, 64 runs (166 atoms): 2,293 to 5,733 s each on 4 vCPUs (AMD EPYC, Intel Xeon).", "r²SCAN relaxation, 127 runs (166 atoms): 90 to 1,188 s each on 16 vCPUs (AMD EPYC, Intel Xeon).", "HSE06 single point, 4 runs (166 atoms): 429 to 590 s each on 16 vCPUs (AMD EPYC)."]}